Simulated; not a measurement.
{"film": "amorphous Ga–Zn oxide (Ga:Zn = 2:1)", "defect": "an oxygen vacancy", "method": "Plane-wave PAW DFT in VASP 6.6.1, with the potentials In_d, Ga_d_GW, Zn, O and H, at 450 eV, in a periodic amorphous cell of about 72 metal atoms, made self-consistent at the one k-point (¼, ¼, ¼). Each run begins with a rough one in PBEsol, which in a charged cell gives a BRMIX warning, as it starts from neutral atoms. Every run is a single point at a structure that r²SCAN relaxed in our DFT code, in a cell that a learned potential had quenched. A defect's structure is a minimum from a search about one site. It needn't be the lowest there, nor its charge the stable one. The cell has one defect for about 100 O, and a uniform background cancels any charge. Its O are matched to the perfect film's by the least movement, which also names any vacant site, and a distance from the defect is from the nearest of that site and its H. r²SCAN and LAK are meta-GGAs, and HSE06 is a screened hybrid. A shift is a core electron's binding energy, as XPS sees it, less its element's mean in the perfect cell. An initial-state shift has no hole, and is that of the depth of r²SCAN's 1s level, for the metals too. A shift with the hole comes from the cost in total energy of taking an electron from one atom's O 1s, In 3d, Ga 2p or Zn 2p shell and out of the cell, while the valence electrons relax, without spin, and the atoms and the other core electrons are held. That cost less the 1s level's depth is set against its mean over eight O, or two atoms of that metal, drawn at random from the perfect cell, and the difference is added to the initial-state shift. A defect's cell is aligned with the perfect one on the levels of the half of the atoms that lie furthest from the defect. The atoms described are any hydroxyl's O, the nearest metal to any H on metal and, where electrons are trapped, the nearby metal or pair of metals whose spheres gain most s electrons in r²SCAN. Beside an H, those must also match the metals that hold the electrons in our DFT code. If that leaves no O or no metal, the most changed one is added, which is that within 4 Å whose 1s level the defect moves most, up or down. In, Ga and Zn count as bonded to O within 2.65, 2.35 and 2.5 Å, and to H within 2.45, 2.2 and 2.25, and H to O within 1.3.", "film's_making": "The film is modelled by 8 cubic, periodic and stoichiometric cells of 168 atoms, with no surface and no hydrogen of their own. A learned potential cooled each from a melt, at 10 K/ps from 1,900 to 700 K, at no pressure. r²SCAN relaxed the cells to zero pressure, though a cube keeps a shear stress of about 1 GPa, and aged them: it put a vacancy (neutral, and +2) or a proton at each O, or a hydride beside each metal atom, relaxed, undid that and relaxed again, and kept any form that was over 0.04 eV lower with no O–O or metal–metal bond. A wider search can still find lower ones. A sputtered or ALD film isn't made so, and its structure may differ.", "known_errors": "An initial-state shift can have the wrong sign beside a defect: in our first 450 or so defects, r²SCAN's hole added 0.4 to 1.0 eV at a hydroxyl, and took 0.3 to 1.0 eV from a metal with trapped electrons, 0.2 ± 0.1 from a hydride's metal and 0.1 ± 0.2 from an O beside a vacancy. Beside a charged defect that was alone, with no free carriers, the shifts would be roughly 0.2 eV higher for each positive charge and lower for each negative one, which can be 100% of them, and that isn't added. The few drawn atoms leave the zero of the shifts with a hole unsure by about 0.04 eV, or 8% of a shift of 0.5 eV. In five defects' cells, a cutoff of 600 eV or four k-points moved r²SCAN's shifts by at most 0.01 eV, or 2% of their mean size. Between gases, such shifts were within about 5% of those of PySCF with all electrons, though each metal had only two or three gases. No larger cell was tried, and no second code has repeated a film.", "lab_check": "Against hydroxyls' measured O 1s shifts in eight crystalline hydroxides and oxyhydroxides, r²SCAN's were 14% (0.16 eV) off on average, mostly too small, which passes our bar of 25%. LAK's and HSE06's were 12% off. In amorphous InGaZnO₄, ZnGa₂O₄ and ZnAl₂O₄, seven separations of O 1s from a metal's line, less the same in that metal's own oxide, were 92% (0.23 eV) off in r²SCAN, which misses that bar, though the sources themselves scatter by 0.1 to 0.3 eV. The shifts of metal–metal bonds in GaSe and InSe had the right sign and were 33% too small, but are too few for a test. No shift at a vacancy or a hydride was checked.", "series": "XPS shifts: oxygen vacancies in amorphous Ga–Zn oxide (Ga:Zn = 2:1)", "cell": {"name": "cell 8, site 160", "atoms_with_no_defect": "Ga48 Zn24 O96", "side_Å": 12.94, "film's_density_g/cm³": 5.08}, "charge": "0", "metals_about_the_vacant_site_in_the_perfect_film": "Ga2Zn", "atoms_within_4_Å_of_the_defect_or_described_below,_by_their_numbers_in_this_cell,_xyz_in_Å": "the vacant site: 0.00 0.00 0.00; Ga 19: -1.39 -0.37 0.02; Zn 60: 0.35 1.51 -0.60; Ga 33: 0.90 -1.48 -0.35; O 165: -0.89 -2.27 -0.18; O 108: 2.48 -0.42 -0.70; O 100: -2.09 -0.01 1.69; O 152: -1.26 2.42 -1.30; O 74: 1.03 2.74 0.85; O 83: 1.06 -1.92 -2.15; O 137: -2.91 -0.30 -1.04; O 91: 0.53 -1.66 2.65; O 151: 2.56 0.54 2.00; Zn 69: -0.96 -0.54 3.15; O 98: 1.80 -2.87 0.57; O 158: 1.72 2.50 -1.65; Ga 46: 1.36 1.98 2.55; Ga 29: 2.56 -0.71 -2.55; Ga 7: 3.64 0.34 0.53; O 136: 0.59 0.68 3.67; O 89: -1.48 0.15 -3.48; Ga 23: -1.95 1.81 -2.85; Zn 70: -2.56 -1.32 -2.68; Ga 0: 2.04 -0.72 3.30; O 92: 1.50 0.39 -3.66", "atoms": [{"line": "O 1s of atom 108", "is": "the most changed O within 4 Å", "neighbours_(and_how_many_O_each_metal_has)": "Ga at 1.85 Å (4 O), Ga at 1.88 Å (5 O), Ga at 1.93 Å (4 O)", "from_the_defect_Å": 2.61, "in_the_perfect_film": "Ga at 1.84 Å (4 O), Ga at 1.86 Å (5 O), Ga at 1.96 Å (5 O)", "moved_from_there_Å": 0.25, "initial-state_shift_in_r²SCAN_eV": 0.19, "of_which_the_change_from_the_perfect_film_eV": 0.28, "shift_with_the_hole_eV": {"r²SCAN": 0.04, "LAK": 0.03, "HSE06": 0.04}}, {"line": "Ga 2p of atom 19", "is": "a metal with a share of the trapped electrons", "neighbours": "O at 1.86, 1.86 and 1.97 Å; nearest metal Ga at 2.57 Å", "from_the_defect_Å": 1.44, "in_the_perfect_film": "O at 1.82, 1.82, 1.85 and 1.86 Å; nearest metal Ga at 2.81 Å", "moved_from_there_Å": 0.51, "s_electrons_gained_in_r²SCAN": 0.08, "initial-state_shift_in_r²SCAN_eV": 0.17, "of_which_the_change_from_the_perfect_film_eV": 0.31, "shift_with_the_hole_eV": {"r²SCAN": -0.32, "LAK": -0.32, "HSE06": -0.35}}], "other_atoms_within_4_Å": {"columns": "the atom (and its neighbours), its distance from the defect in Å, its initial-state shift in r²SCAN, and the change in that from the perfect film, in eV", "rows": ["Zn 60 (3 O, was 4 O) 1.66 0.47 0.93", "Ga 33 (4 O, was 5 O) 1.76 0.35 0.46", "O 165 (Ga3) 2.44 0.01 0.01", "O 100 (Ga2Zn) 2.69 0.11 -0.02", "O 152 (GaZn2) 3.02 -0.41 -0.02", "O 74 (Ga3Zn, was Ga2Zn) 3.05 -0.14 0.00", "O 83 (Ga3) 3.08 -0.07 0.10", "O 137 (Ga2Zn) 3.11 -0.07 -0.17", "O 91 (Ga2Zn) 3.17 -0.11 0.14", "O 151 (Ga3) 3.29 -0.02 0.01", "Zn 69 (4 O) 3.34 -0.20 -0.03", "O 98 (Ga3) 3.43 0.38 -0.03", "O 158 (Ga2Zn) 3.45 -0.57 -0.13", "Ga 46 (5 O) 3.50 -0.10 -0.07", "Ga 29 (5 O) 3.68 -0.14 0.06", "Ga 7 (4 O) 3.70 -0.10 0.09", "O 136 (Ga2Zn2) 3.78 -0.18 0.00", "O 89 (Ga2Zn) 3.79 0.10 -0.04", "Ga 23 (4 O) 3.90 0.03 -0.03", "Zn 70 (4 O) 3.94 -0.39 -0.01", "Ga 0 (5 O) 3.95 -0.24 0.04", "O 92 (Ga3) 3.97 0.08 0.00"]}, "initial-state_shifts_in_r²SCAN_of_the_cell's_95_O": {"mean_change_from_the_perfect_film_of_the_14_within_4_Å_eV": 0.01, "greatest_eV": {"here": 0.87, "at_the_same_sites_in_the_perfect_film": 0.85}, "number_over_+0.8_eV": {"here": 1, "at_the_same_sites_in_the_perfect_film": 1}}, "mean_seconds_for_one_hole_on_16_vCPUs,_with_the_last_two_starting_from_r²SCAN's_orbitals": {"the start in PBEsol": 323, "r²SCAN": 382, "LAK": 394, "HSE06": 3153}, "run_times": ["r²SCAN ground state, with core levels and field gradients, in VASP, 2 runs (167 to 168 atoms): 713 to 736 s each on 16 vCPUs (AMD EPYC).", "single points with a core hole in r²SCAN, then LAK, then HSE06, in VASP, 2 runs (167 atoms): 4,105 to 4,407 s each on 16 vCPUs (AMD EPYC).", "LAK ground state, with core levels and field gradients, in VASP (167 atoms): 482 s on 16 vCPUs (Intel Xeon).", "HSE06 ground state, with core levels and field gradients, in VASP (167 atoms): 3,833 s on 16 vCPUs (AMD EPYC)."]}